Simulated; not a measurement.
{"formula": "RbKSe5", "space_group": "Cm", "property": "refractive index and optical absorption", "method": {"name": "r²SCAN+rVV10 by independent particles, moved to HSE06's gap, without excitons, local fields, phonons or spin–orbit coupling", "program": "dft", "known_error": "In our tests on 54 crystals with direct gaps over 1.2 eV, it missed the refractive index measured below the gap by 3% on average, while Abbe numbers were about a quarter too high, and absorption near the edge was often only half the measured."}, "notes": ["The onsets share the error of HSE06's gap. In our tests on 150 semiconductors to which it gave 1 to 4 eV, HSE06 missed the measured gap by 0.3 eV on average, and was up to about 1 eV too narrow in ionic ones.", "Coordinates of k are in the reciprocal axes of the conventional cell."], "caution": "Some of these results are doubtful; see the notes after them.", "structure": {"cell": {"a": 10.701, "b": 8.333, "c": 5.137, "beta": 116.42}, "sites": [["Rb", "2a", 0, 0, 0], ["K", "2a", 0.3664, 0, 0.7172], ["Se", "2a", 0.6827, 0, 0.3593], ["Se", "4b", 0.0998, 0.2705, 0.6136], ["Se", "4b", 0.2673, 0.2672, 0.1071]], "relaxed_in": "r²SCAN+rVV10", "starting_structure": "a calculated one from the Open Quantum Materials Database"}, "values": {"refractive_index_at_long_wavelengths": 2.92, "electronic_permittivity": 8.51, "refractive_index_at_589_nm": 3.88, "refractive_index_at_589_nm_by_polarisation": {"nearly perpendicular to the bc plane": 3.14, "along b": 4.28, "at 3° from c": 4.25}, "birefringence_at_long_wavelengths": 0.551, "birefringence_at_589_nm": 1.135, "abbe_number": null, "onset_of_direct_absorption_at_1_per_μm_eV": 1.83, "onset_above_band_gap_eV": 0.35, "onset_of_direct_absorption_at_10_per_μm_eV": 2.0, "direct_absorption_at_589_nm_per_μm": 15, "efficiency_of_an_ideal_solar_cell_0.5_μm_thick_by_direct_absorption_percent": 20.2}, "ground_state": {"method": "r²SCAN+rVV10", "program": "dft", "energy_above_hull_meV_per_atom": 5, "magnetic_order": "none"}, "notes_on_the_results": {"notes": ["Every transition is moved up by 0.51 eV, which makes the least direct gap 1.83 eV, as in HSE06. The band gap in HSE06 is 1.48 eV, and without phonons nothing is absorbed between the two.", "The transition across r²SCAN+rVV10's least direct gap, at a point near k = (1, 0.25, −0.5), is allowed: its Kane energy 2|p|²/m is 1.15 eV, as a mean over polarisations.", "Some polarisation reaches 1 per μm at 1.83 eV, and at 1.92 eV all of them do, a spread of 0.09 eV. The first polarisation lies at 13° from a and the last at 9° from c, 85° apart.", "Up to 9 eV, the mean ε₂, smoothed by 0.1 eV, has peaks of 16 at 2.8 eV, 7.0 at 5.1 eV and 4.5 at 8.2 eV.", "Light of 589 nm lies above the direct gap, so the index there is the real part of a complex one, which we haven't tested and which can change fast with the wavelength. The mean index rises by 0.1966 from 656 to 486 nm, for an Abbe number of 14.6, which doesn't count, since the crystal absorbs at or near those wavelengths.", "Sunlight (AM1.5G) offers 29.5 mA/cm² above the band gap of 1.48 eV, of which a film 500 nm thick on a mirror, with no reflection at its front, absorbs 18.7 by direct transitions. With only the radiative loss of a perfect absorber with that gap, a film's efficiency would be 20.2%. With so indirect a gap a real film also absorbs with a phonon's help, as silicon does, and could be far more efficient.", "The remaining notes are on the crystal's structure and ground state.", "At its size, the gap in r²SCAN+rVV10 is typically 20 to 40% too narrow, by our tests, and can be under half the real one."]}, "run_times": {"this_property": ["HSE06 single point with band energies (7 atoms, 90 k-points, bands at 6 k-points): 52 s on 16 vCPUs (Intel Xeon).", "r²SCAN+rVV10 single point with independent-particle optics (7 atoms, 100 k-points, 86 bands, k·p interpolation between the k-points): 73 s on 4 vCPUs (Intel Xeon).", "r²SCAN+rVV10 single point with independent-particle optics (7 atoms, 100 k-points, 1 k-point for the optics, 12 empty bands): 55 s on 4 vCPUs (Intel Xeon).", "Together these used 22 vCPU-minutes."]}}